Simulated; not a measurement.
{"formula": "LaZnInSe3", "space_group": "Cmcm", "property": "effective masses", "method": {"name": "r²SCAN+rVV10 without spin–orbit coupling or phonons, as the bare bands' conductivity masses, averaged over each edge's carriers at 300 K", "program": "The DFT code and BoltzTraP2 26.3.1", "known_error": "In our tests against HSE06 with spin–orbit coupling, r²SCAN's mean masses were 8% off for the electrons of 12 semiconductors and 13% off for the holes of nine, which were mostly too light."}, "notes": ["A carrier's mass is the harmonic mean over directions.", "The distance to the next band is the least at one k-point, among the states within 0.1 eV of the edge.", "Coordinates of k are in the reciprocal axes of the conventional cell.", "The remaining notes are on the crystal's structure and ground state.", "The gap in r²SCAN+rVV10 is typically 20 to 30% too narrow, by our tests."], "structure": {"cell": {"a": 4.231, "b": 14.084, "c": 11.422}, "sites": [["La", "4a", 0, 0, 0], ["Zn", "4c", 0, 0.4627, 0.25], ["In", "4c", 0, 0.7517, 0.25], ["Se", "4c", 0, 0.0672, 0.25], ["Se", "8f", 0, 0.363, 0.0755]], "relaxed_in": "r²SCAN+rVV10", "starting_structure": "a calculated one from the Open Quantum Materials Database"}, "values": {"electron_mass_mₑ": 0.41, "electron_masses_by_direction_mₑ": {"along a": 0.25, "along b": 0.53, "along c": 0.73}, "electron_density_of_states_mass_mₑ": 0.69, "effective_density_of_conduction_states_at_300_K_per_cm3": 1.5e+19, "conduction_bottom_at": "near k = (0, 0.51, 0)", "distance_to_the_next_conduction_band_eV": 0.09, "hole_mass_mₑ": 0.65, "hole_masses_by_direction_mₑ": {"along a": 0.5, "along b": 0.71, "along c": 0.82}, "hole_density_of_states_mass_mₑ": 0.88, "effective_density_of_valence_states_at_300_K_per_cm3": 2.1e+19, "valence_top_at": "Γ", "distance_to_the_next_valence_band_eV": 0.48}, "ground_state": {"method": "r²SCAN+rVV10", "program": "dft", "energy_above_hull_meV_per_atom": 115, "magnetic_order": "none"}, "run_times": {"this_property": ["r²SCAN+rVV10 single point with band energies, 6 runs (12 atoms, 24 k-points): from 10 s (bands at 40 k-points) to 24 s (bands at 320 k-points) on 16 vCPUs (AMD EPYC), summing to 98 s.", "r²SCAN+rVV10 single point with band energies (12 atoms, 24 k-points, bands at 1 k-point): 12 s on 4 vCPUs (AMD EPYC).", "BoltzTraP2, band interpolation and Boltzmann transport (12 atoms, 6 bands, 401 irreducible k-points): 17 s on 4 vCPUs (AMD EPYC).", "Together these used 28 vCPU-minutes."]}}